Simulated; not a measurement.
{"formula": "BaPb4S5", "space_group": "Immm", "property": "refractive index and optical absorption", "method": {"name": "r²SCAN+rVV10 by independent particles, moved to HSE06's gap, without excitons, local fields, phonons or spin–orbit coupling", "program": "dft", "known_error": "In our tests on 54 crystals with direct gaps over 1.2 eV, it missed the refractive index measured below the gap by 3% on average, while Abbe numbers were about a quarter too high, and absorption near the edge was often only half the measured."}, "notes": ["If p, d or f levels of Pb form a band edge, spin–orbit coupling mixes them, which can brighten a weak or forbidden transition, though not one that parity forbids, and can shrink the spread between polarisations.", "The onsets share the error of HSE06's gap. In our tests on 56 compounds of Tl, Pb or Bi, HSE06 without spin–orbit coupling missed the measured gap by 0.5 eV on average, and was usually too wide.", "Coordinates of k are in the reciprocal axes of the conventional cell.", "The remaining notes are on the crystal's structure and ground state.", "Without spin–orbit coupling, the gap in r²SCAN+rVV10 of a compound of Pb, Bi or Po can be far wider than the real one, as it is in PbTe and Bi₂Te₃.", "With spin–orbit coupling a gap in r²SCAN+rVV10 is usually too narrow, so it needn't be nearer the real one than the gap without."], "caution": "Some of these results are doubtful; see the notes after them.", "structure": {"cell": {"a": 4.258, "b": 6.04, "c": 21.368}, "sites": [["Ba", "2a", 0, 0, 0], ["Pb", "4i", 0, 0, 0.2023], ["Pb", "4i", 0, 0, 0.3978], ["S", "2d", 0.5, 0, 0.5], ["S", "4j", 0.5, 0, 0.107], ["S", "4j", 0.5, 0, 0.3023]], "relaxed_in": "r²SCAN+rVV10", "starting_structure": "a calculated one from the Alexandria database"}, "values": {"refractive_index_at_long_wavelengths": 3.22, "electronic_permittivity": 10.4, "refractive_index_at_589_nm": 3.89, "refractive_index_at_589_nm_by_polarisation": {"along a": 3.91, "along b": 4.04, "along c": 3.74}, "birefringence_at_long_wavelengths": 0.134, "birefringence_at_589_nm": 0.296, "abbe_number": null, "onset_of_direct_absorption_at_1_per_μm_eV": 1.71, "onset_above_band_gap_eV": 0.13, "onset_of_direct_absorption_at_10_per_μm_eV": 2.34, "direct_absorption_at_589_nm_per_μm": 6.5, "efficiency_of_an_ideal_solar_cell_0.5_μm_thick_by_direct_absorption_percent": 26.7}, "ground_state": {"method": "r²SCAN+rVV10", "program": "dft", "energy_above_hull_meV_per_atom": 10, "magnetic_order": "none"}, "notes_on_the_results": {"notes": ["Every transition is moved up by 0.27 eV, which makes the least direct gap 1.60 eV, as in HSE06. The band gap in HSE06 is 1.57 eV, and without phonons nothing is absorbed between the two.", "The transition across r²SCAN+rVV10's least direct gap, at a point near k = (0, 0.48, 0), is weak: its Kane energy 2|p|²/m is 0.75 eV, as a mean over polarisations (0.00 along a, 0.00 along b and 2.3 along c). The first transition at that point whose mean Kane energy is 1 eV or more lies 0.23 eV higher.", "Some polarisation reaches 1 per μm at 1.64 eV, and at 1.88 eV all of them do, a spread of 0.24 eV. By axis, it is first reached at 1.88 eV along a, 1.71 eV along b and 1.64 eV along c.", "Up to 9 eV, the mean ε₂, smoothed by 0.1 eV, has peaks of 23 at 3.6 eV and 4.0 at 7.5 eV.", "Light of 589 nm lies above the direct gap, so the index there is the real part of a complex one, which we haven't tested and which can change fast with the wavelength. The mean index rises by 0.4440 from 656 to 486 nm, for an Abbe number of 6.5, which doesn't count, since the crystal absorbs at or near those wavelengths.", "Sunlight (AM1.5G) offers 26.4 mA/cm² above the band gap of 1.57 eV, of which a film 500 nm thick on a mirror, with no reflection at its front, absorbs 22.8. With only the radiative loss of a perfect absorber with that gap, a film's efficiency would be 26.7%.", "Spin–orbit coupling, which is left out, narrows the least direct gap by 0.63 eV, and may move the onsets by as much. The absorption at 589 nm could then be much stronger. A solar cell's efficiency could be far from this one."]}, "run_times": {"this_property": ["HSE06 single point with band energies (10 atoms, 64 k-points, bands at 6 k-points): 30 s on 16 vCPUs (Intel Xeon).", "r²SCAN+rVV10 single point with independent-particle optics (10 atoms, 64 k-points, 103 bands, k·p interpolation between the k-points): 33 s on 4 vCPUs (AMD EPYC).", "r²SCAN+rVV10 single point with independent-particle optics (10 atoms, 64 k-points, 1 k-point for the optics, 21 empty bands): 26 s on 4 vCPUs (Intel Xeon).", "Together these used 12 vCPU-minutes."]}}